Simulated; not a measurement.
{"formula": "ScPtZn4", "space_group": "P6/mmm", "property": "optical response and colour of a metal", "method": {"name": "r²SCAN", "program": "dft", "known_error": "In our tests on 21 metals, its reflectance near 633 nm missed the measured one by 4 percentage points in the median, but by 19 to 28 in copper, TiN and AuAl₂, and in an earlier test by 38 in VN."}, "notes": ["The spectrum is that of independent particles, without local fields or spin–orbit coupling. The free electrons' damping isn't calculated, but taken as 0.1 eV. The transitions between bands are smeared by 0.1 eV, and their lifetimes, which would smooth peaks and dips, are left out.", "A reflectance is a flat surface's at normal incidence, and the colour is that of its mirror reflection in daylight. They and ε are means over polarisations. The film is free-standing and has that mean ε, and the sunlight is AM1.5G. The sphere is far smaller than the wavelength, and a value for a range is a mean over photon energy. The dip is the lowest clear local minimum from 390 to 750 nm, and its place is only rough.", "The lowest plasmon is taken as the first energy at which ε₁ rises through zero with an ε₂ under 2, or under 5 if that zero is sharp. The strongest peak of energy loss can lie far higher. Over 8 eV ε₁ often grazes zero, so the plasmon can be many eV wide, and another zero could have counted. Its energy hasn't been tested against measurement."], "values": {"unscreened_plasma_energy_of_free_electrons_eV": 4.98, "polarisation_of_plasmon_and_onset": "none, as they are those of the mean ε", "lowest_plasmon_eV": 14.03, "interband_onset_eV": null, "reflectance_percent": {"450 nm": 43, "550 nm": 57, "633 nm": 63, "650 nm": 63}, "permittivity_at_633_nm": {"ε1": -8.6, "ε2": 17}, "dip_in_reflectance": {"wavelength_nm": 400, "reflectance_percent": 39}, "interband_ε2": {"0.5 eV": 59, "0.75 eV": 51, "1 eV": 44, "1.25 eV": 39, "1.5 eV": 20, "2 eV": 16, "3 eV": 9.8, "5 eV": 9.1}, "plasmonic_quality_−ε1/ε2_at_633_nm": 0.5, "colour_CIELAB": {"L*": 80, "a*": 2, "b*": 13, "C*": 14}, "sunlight_absorbed_by_an_opaque_piece_percent": 37, "daylight_through_a_10_nm_film_percent": 33, "width_of_hyperbolic_range_eV": 0.0, "absorption_of_a_small_sphere_in_water_um2_per_um3": {"400 to 700 nm": 21, "700 to 1350 nm": 4.7}, "mean_interband_ε2_from_800_to_2500_nm": 43}, "structure": {"cell": {"a": 4.313, "c": 5.657}, "sites": [["Sc", "1a", 0, 0, 0], ["Pt", "1b", 0, 0, 0.5], ["Zn", "4h", "1/3", "2/3", 0.2678]], "relaxed_in": "r²SCAN", "starting_structure": "a calculated one from the Alexandria database"}, "ground_state": {"method": "r²SCAN", "program": "dft", "energy_above_hull_meV_per_atom": 47, "magnetic_order": "none"}, "notes_on_the_results": {"notes": ["The mean ε₁ first rises through zero at 2.70 eV, but with an ε₂ of 9.9 that is too damped to count as a plasmon. The lowest zero that is sharp, or has little loss, is the plasmon at 14.03 eV.", "Up to 8 eV, the mean ε₂ of the transitions between bands has a local peak of 15 at 3.6 eV. It is already over 1 at 0.3 eV, the lowest energy that is looked at, so no onset is given. A clear window, in which it stays under 1 just above the plasmon, is looked for only where the plasmon lies under 5 eV.", "At 633 nm, by axis, ε is −6.1 + 18i across c and −14 + 15i along c. Depending on the polarisation, it reflects 60% across c and 71% along c, a contrast of 11 points.", "The absorption of a small sphere of it in water has no strong, clear peak between 0.5 and 5 eV, but rises to 59 μm² per μm³ by 5 eV. The sphere's plasmon needs ε₁ near −3.5 and a small ε₂.", "From 3.79 eV to 4.75 eV, ε₁ is negative for one polarisation and positive for another, and that is the widest of several such stretches. But to count as hyperbolic it has to be larger in size than ε₂ in both, and no such range is 0.05 eV wide. Within that stretch it comes nearest at 4.56 eV, where ε is −3.8 + 12i across c and 3.5 + 12i along c."]}, "run_times": {"this_property": ["r²SCAN single point with independent-particle optics (6 atoms, 800 k-points, 79 bands, k·p interpolation between the k-points): 56 s on 4 vCPUs (AMD EPYC)."]}}